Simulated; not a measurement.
{"material": "amorphous SiO₂/largely crystalline HfO₂ with an oxide layer of 50% Sr and 50% V", "family": "dipole layers between amorphous silica and largely crystalline hafnia", "design": {"dopant": "V", "codopant": "Sr", "share": 50}, "added_cations_1e14_per_cm2": {"Sr": 3.63, "V": 3.63}, "method": "Learned potentials made this structure. NEP89 quenched the two films, and PET-MAD relaxed them, and then, with every mass set to 25 u, melted the middle of the stack at 5000 K, held it at 3200 K for 4.5 ps, cooled it to 1400 K in 9 ps and then to 100 K, and relaxed it. r²SCAN at 500 eV (PAW, Γ point, dipole correction) then relaxed it for up to 12 steps, towards 0.12 eV/Å. Atoms tagged 0 stayed where the potentials put them, and those tagged 2 moved as one body. The undoped stacks' and crystalline oxides' values were calculated beforehand in the DFT code, with the same PAW files. A threshold shift is the vacuum step of a blank, which is the same stack with a layer of HfO₂, less this stack's.", "check_against_measurements": "This method missed its check: for six elements, differences between mean shifts were 0.32 V off, where 0.25 was allowed and predicting no change gives 0.44. That supports a large change's direction, and not its size. The other quantities are unchecked. Measured with Sr alone, in other stacks: the most negative of five caps of unknown dose (Kirsch et al., Applied Physics Letters, 2008), whose shifts were 0.25 to 0.6 V in size (Sivasubramani et al., VLSI Symposium 2007). No measured shift was compared for V.", "limits": "There is no silicon channel, gate metal or fixed charge, and the layer was put at the interface by hand. The potentials have no explicit long-range electrostatics. PET-MAD's energies favour large dipoles more than r²SCAN's do, so it probably exaggerates differences between layers. The slab's free faces can set its gap. The melt's height is fixed by an assumed volume for each oxide, which the added thickness mostly repeats.", "note": "This is one small glass. Its step scatters from glass to glass by 0.6 to 1.2 V, depending on the layer, so only the mean of many is a prediction. A state's shares are as the DFT code divides it among the atoms, and another division would give other shares.", "zero_of_the_shifts": "The blank only adds HfO₂ to HfO₂, which should shift nothing, yet its vacuum step lies 0.26 ± 0.05 V from that of the stack with no layer, for an unknown cause. So the zero of these shifts is unsure by about that much, and those from the blank were mostly more negative than the measured ones.", "threshold_shift_of_all_cells_V": {"mean": -0.648, "standard_error": 0.08, "cells": 126, "mean_from_the_stack_with_no_layer": -0.387}, "r2SCAN": {"vacuum_step_hafnia_less_silica_eV": -1.046, "slab_gap_eV": 2.206, "highest_filled_state_shares": {"O": 0.94, "Si": 0.0, "Hf": 0.06, "Sr": 0.0, "V": 0.0}, "lowest_empty_state_shares": {"O": 0.25, "Si": 0.0, "Hf": 0.04, "Sr": 0.01, "V": 0.71}, "threshold_shift_V": -0.547, "largest_force_left_eV_per_angstrom": 0.548, "dopants": {"Sr": {"effective_coordination_number": 5.95, "oxygen_bond_angstrom": 2.522, "share_of_its_oxygens_on_Si": 0.23, "share_of_its_oxygens_on_Hf": 0.73}, "V": {"effective_coordination_number": 3.88, "oxygen_bond_angstrom": 1.721, "share_of_its_oxygens_on_Si": 0.18, "share_of_its_oxygens_on_Hf": 0.53}}, "Si_O_Si_bridges": 44, "oxygens_on_one_Si": 8, "O_O_bonds": 0}, "structure_from_the_learned_potentials": {"cell_angstrom": [10.5, 10.5, 30.0], "elements": "O O O Si O Si O Si O O O Si Si O Si O Si O O Si O O O Si Si O O O Si Si O Si O Si O Si O Si O Si O O Si O Si O O O O Si O O O O O O O O O O Si O Si O Si O O O O O Si O O O O O Hf O Hf Hf Hf Hf O O O O Hf O O Hf O O Hf O O Hf O O Hf O O O Hf O O O O Hf O Hf Hf O O O Hf O Hf O Hf O Hf O O Hf O O O O O O O O O O Hf Hf O Hf O Hf O O Hf O O O Sr O O O V O O Sr O O V O O Sr V O O Sr O V", "tags": "0001011001011100000101101101110001101010100110110100101011000011010100011111211122112121222222122211211121212212221112121112222121121121221221121111111111111111111111", "positions_angstrom": [[5.747, 2.725, 7.814], [1.735, 3.892, 5.845], [0.318, 4.396, 7.992], [6.128, 3.248, 9.291], [6.294, 5.914, 7.674], [4.711, 4.346, 11.675], [1.774, 3.96, 10.051], [0.259, 4.372, 6.364], [9.318, 0.576, 5.583], [9.08, 4.515, 12.711], [5.131, 6.697, 5.578], [8.744, 8.098, 12.9], [0.74, 5.015, 9.387], [0.77, 2.536, 12.038], [8.843, 1.992, 6.244], [10.344, 5.91, 5.961], [7.461, 5.685, 8.776], [9.013, 8.357, 6.223], [1.593, 8.544, 7.947], [7.004, 8.092, 10.572], [6.5, 4.325, 5.623], [5.638, 8.803, 10.05], [9.372, 9.519, 12.353], [5.953, 2.95, 6.225], [1.576, 8.063, 9.478], [4.676, 8.539, 13.036], [3.918, 0.04, 8.81], [9.916, 5.137, 10.329], [10.094, 5.497, 11.905], [4.261, 8.945, 9.19], [9.634, 3.344, 5.754], [9.035, 6.769, 6.425], [1.346, 0.962, 8.616], [1.771, 3.739, 11.661], [3.323, 3.622, 12.093], [6.416, 5.857, 6.044], [0.411, 8.775, 10.316], [2.049, 9.017, 6.465], [6.352, 1.987, 10.26], [10.226, 0.905, 8.647], [7.095, 6.549, 10.078], [4.352, 7.884, 7.917], [3.193, 3.701, 6.573], [1.429, 6.465, 9.385], [4.256, 7.009, 13.411], [0.735, 9.336, 5.607], [3.021, 8.439, 10.118], [4.726, 5.875, 12.263], [9.304, 1.963, 7.813], [6.438, 1.967, 11.885], [8.743, 6.346, 7.998], [9.842, 10.011, 7.92], [9.735, 7.017, 12.172], [4.4, 3.028, 5.66], [8.257, 8.971, 10.045], [3.531, 5.275, 7.054], [5.031, 4.218, 10.07], [2.668, 7.036, 13.704], [7.236, 1.981, 5.908], [2.794, 10.474, 6.572], [9.833, 9.723, 6.32], [7.792, 6.409, 5.47], [9.591, 9.617, 10.72], [5.931, 3.493, 12.402], [3.943, 6.858, 6.68], [9.762, 0.658, 10.195], [7.516, 4.09, 9.093], [7.254, 7.931, 12.191], [2.828, 7.73, 5.867], [3.059, 2.506, 7.695], [2.815, 0.906, 7.925], [7.953, 1.694, 12.307], [1.928, 0.164, 20.803], [8.886, 9.052, 16.855], [9.058, 2.267, 20.757], [4.242, 4.696, 20.244], [0.387, 5.487, 24.1], [5.688, 0.017, 20.762], [2.631, 3.628, 19.193], [0.524, 1.478, 20.34], [2.138, 8.151, 22.995], [7.386, 5.488, 24.1], [4.687, 7.07, 18.591], [5.629, 2.677, 20.842], [7.387, 6.74, 22.516], [4.62, 4.036, 17.918], [9.136, 8.151, 22.998], [4.49, 0.207, 14.972], [7.384, 4.016, 22.712], [5.633, 2.9, 23.002], [0.385, 9.266, 22.712], [9.135, 4.34, 24.527], [7.388, 0.235, 24.106], [7.384, 1.489, 22.524], [5.404, 0.854, 12.413], [0.386, 0.234, 24.106], [5.641, 9.588, 24.527], [2.136, 4.338, 24.529], [9.148, 7.142, 16.376], [3.545, 1.839, 18.788], [7.389, 9.268, 22.709], [5.633, 7.662, 20.875], [7.631, 6.598, 20.464], [7.469, 10.377, 19.002], [5.631, 1.532, 24.478], [7.19, 6.505, 16.424], [2.134, 6.78, 24.467], [0.408, 6.738, 20.25], [5.636, 6.783, 24.47], [3.885, 5.487, 24.098], [5.335, 7.254, 16.708], [3.883, 4.014, 22.71], [9.134, 9.586, 24.53], [9.138, 1.53, 24.478], [9.124, 9.104, 18.839], [9.326, 5.496, 20.476], [5.75, 9.052, 19.269], [2.134, 1.528, 24.48], [9.54, 2.6, 13.02], [5.634, 4.342, 24.524], [3.723, 0.768, 20.467], [7.418, 7.785, 18.927], [5.667, 9.138, 17.14], [2.134, 2.897, 23.005], [0.386, 6.739, 22.514], [3.886, 6.74, 22.514], [2.139, 9.585, 24.525], [5.089, 6.56, 14.732], [9.138, 6.781, 24.472], [0.064, 2.625, 14.758], [2.113, 7.755, 20.869], [0.386, 1.487, 22.523], [2.248, 2.763, 20.93], [9.013, 2.127, 17.006], [9.134, 2.899, 23.004], [3.736, 6.636, 20.305], [3.883, 1.488, 22.522], [5.639, 8.151, 22.996], [0.809, 2.896, 18.841], [3.888, 0.235, 24.105], [3.891, 9.267, 22.711], [9.202, 8.093, 20.821], [7.175, 1.381, 20.39], [0.386, 4.014, 22.712], [1.119, 5.105, 12.311], [6.803, 2.537, 18.711], [7.124, 5.372, 14.126], [10.312, 0.096, 19.142], [6.796, 5.071, 19.399], [1.931, 5.586, 19.509], [5.325, 10.091, 13.68], [6.854, 9.908, 14.236], [1.616, 9.367, 15.128], [7.255, 0.426, 16.44], [0.564, 6.929, 15.685], [8.643, 7.588, 14.408], [9.311, 3.218, 15.797], [3.866, 9.654, 19.204], [3.257, 7.75, 16.353], [3.128, 10.284, 16.987], [5.633, 3.817, 19.226], [9.347, 4.834, 16.42], [10.162, 7.317, 18.429], [9.038, 3.855, 18.777], [8.023, 3.052, 14.678], [1.969, 7.775, 15.204]]}, "structure_after_r2SCAN": {"cell_angstrom": [10.5, 10.5, 30.0], "elements": "O O O Si O Si O Si O O O Si Si O Si O Si O O Si O O O Si Si O O O Si Si O Si O Si O Si O Si O Si O O Si O Si O O O O Si O O O O O O O O O O Si O Si O Si O O O O O Si O O O O O Hf O Hf Hf Hf Hf O O O O Hf O O Hf O O Hf O O Hf O O Hf O O O Hf O O O O Hf O Hf Hf O O O Hf O Hf O Hf O Hf O O Hf O O O O O O O O O O Hf Hf O Hf O Hf O O Hf O O O Sr O O O V O O Sr O O V O O Sr V O O Sr O V", "tags": "0001011001011100000101101101110001101010100110110100101011000011010100011111211122112121222222122211211121212212221112121112222121121121221221121111111111111111111111", "positions_angstrom": [[5.747, 2.725, 7.814], [1.735, 3.892, 5.845], [0.318, 4.396, 7.992], [6.141, 3.219, 9.302], [6.294, 5.914, 7.674], [4.693, 4.248, 11.692], [1.699, 3.901, 10.073], [0.259, 4.372, 6.364], [9.318, 0.576, 5.583], [9.052, 4.452, 12.677], [5.131, 6.697, 5.578], [8.698, 8.043, 12.951], [0.724, 5.002, 9.398], [0.727, 2.517, 12.147], [8.843, 1.992, 6.244], [10.344, 5.91, 5.961], [7.461, 5.685, 8.776], [9.013, 8.357, 6.223], [1.593, 8.544, 7.947], [6.997, 8.086, 10.578], [6.5, 4.325, 5.623], [5.626, 8.79, 10.057], [9.355, 9.456, 12.378], [5.953, 2.95, 6.225], [1.568, 8.042, 9.476], [4.619, 8.375, 13.177], [3.918, 0.04, 8.81], [9.887, 5.164, 10.309], [10.048, 5.463, 11.899], [4.254, 8.942, 9.19], [9.634, 3.344, 5.754], [9.035, 6.769, 6.425], [1.346, 0.962, 8.616], [1.719, 3.693, 11.685], [3.28, 3.57, 12.091], [6.416, 5.857, 6.044], [0.391, 8.73, 10.319], [2.049, 9.017, 6.465], [6.367, 1.942, 10.258], [10.226, 0.905, 8.647], [7.09, 6.549, 10.071], [4.352, 7.884, 7.917], [3.193, 3.701, 6.573], [1.449, 6.438, 9.375], [4.208, 6.828, 13.501], [0.735, 9.336, 5.607], [3.011, 8.43, 10.109], [4.764, 5.761, 12.329], [9.304, 1.963, 7.813], [6.441, 1.867, 11.885], [8.743, 6.346, 7.998], [9.842, 10.011, 7.92], [9.692, 6.971, 12.216], [4.4, 3.028, 5.66], [8.242, 8.978, 10.057], [3.531, 5.275, 7.054], [5.03, 4.164, 10.09], [2.608, 6.737, 13.706], [7.236, 1.981, 5.908], [2.794, 10.474, 6.572], [9.833, 9.723, 6.32], [7.792, 6.409, 5.47], [9.585, 9.589, 10.746], [5.885, 3.362, 12.414], [3.943, 6.858, 6.68], [9.782, 0.626, 10.201], [7.516, 4.09, 9.093], [7.224, 7.913, 12.193], [2.828, 7.73, 5.867], [3.059, 2.506, 7.695], [2.815, 0.906, 7.925], [7.952, 1.619, 12.336], [1.708, -0.043, 20.736], [8.534, 8.724, 17.006], [8.578, 1.892, 20.919], [3.767, 4.412, 20.102], [-0.068, 5.059, 24.264], [5.228, -0.392, 20.952], [1.978, 3.385, 19.424], [0.089, 1.036, 20.526], [1.683, 7.723, 23.16], [6.931, 5.059, 24.264], [4.145, 6.916, 18.772], [5.141, 2.21, 21.036], [6.932, 6.312, 22.681], [4.884, 4.227, 17.634], [8.681, 7.722, 23.162], [4.596, 0.075, 15.036], [6.93, 3.588, 22.877], [5.178, 2.472, 23.166], [-0.07, 8.838, 22.877], [8.68, 3.911, 24.692], [6.933, -0.193, 24.27], [6.929, 1.061, 22.689], [5.442, 0.707, 12.422], [-0.069, -0.194, 24.271], [5.186, 9.16, 24.692], [1.681, 3.909, 24.694], [8.963, 6.86, 16.476], [3.491, 2.142, 18.909], [6.934, 8.84, 22.873], [5.153, 7.305, 21.028], [7.135, 6.147, 20.628], [6.983, 9.994, 19.135], [5.176, 1.104, 24.643], [7.072, 6.152, 16.46], [1.68, 6.352, 24.632], [-0.083, 6.438, 20.43], [5.181, 6.354, 24.634], [3.43, 5.059, 24.262], [5.117, 6.693, 16.904], [3.428, 3.586, 22.874], [8.679, 9.158, 24.695], [8.683, 1.102, 24.643], [8.594, 8.672, 19.007], [8.888, 5.139, 20.562], [5.272, 8.712, 19.38], [1.679, 1.099, 24.645], [9.487, 2.564, 13.124], [5.179, 3.914, 24.688], [3.485, 0.698, 20.525], [6.916, 7.334, 19.056], [5.356, 8.611, 17.162], [1.679, 2.469, 23.169], [-0.069, 6.311, 22.679], [3.432, 6.312, 22.679], [1.684, 9.157, 24.69], [4.982, 6.341, 14.837], [8.684, 6.352, 24.636], [-0.106, 2.423, 14.914], [1.67, 7.422, 21.03], [-0.069, 1.059, 22.687], [1.796, 2.46, 21.094], [8.536, 1.85, 16.966], [8.679, 2.471, 23.168], [3.298, 6.297, 20.484], [3.428, 1.06, 22.687], [5.184, 7.723, 23.16], [0.314, 2.398, 18.99], [3.433, -0.194, 24.27], [3.436, 8.839, 22.876], [8.717, 7.697, 20.969], [6.709, 1.016, 20.564], [-0.069, 3.586, 22.877], [1.073, 5.075, 12.291], [6.293, 2.128, 18.792], [7.034, 5.308, 14.063], [9.771, -0.398, 19.521], [6.336, 4.55, 19.776], [1.406, 5.284, 19.692], [5.363, 9.945, 13.695], [6.892, 9.763, 14.224], [1.416, 8.884, 15.108], [6.902, 0.043, 16.596], [0.332, 6.462, 15.65], [8.551, 7.478, 14.446], [9.093, 3.01, 15.915], [3.68, 9.842, 18.991], [3.004, 7.2, 16.368], [3.032, 9.747, 16.733], [5.103, 3.456, 19.064], [9.24, 4.509, 16.728], [9.762, 6.984, 18.531], [8.516, 3.436, 18.935], [7.954, 3.141, 14.64], [1.759, 7.285, 15.192]]}, "run_times": ["melt and quench of 2 cells with the learned potential PET-MAD, 64 runs (166 atoms): 2,007 to 5,670 s each on 4 vCPUs (AMD EPYC, Intel Xeon).", "r²SCAN relaxation, 128 runs (166 atoms): 115 to 1,144 s each on 16 vCPUs (AMD EPYC, Intel Xeon).", "HSE06 single point, 4 runs (166 atoms): 723 to 1,045 s each on 16 vCPUs (AMD EPYC, Intel Xeon)."]}